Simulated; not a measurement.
{"subject": "Diffusion of Mo in place of Rh, with one Rh vacancy, along the Σ3 (111)[1-10] symmetric tilt boundary of RhAl (CsCl type)", "series": ["Vacancies, alone or with a guest, diffusing along the Σ3 (111)[1-10] symmetric tilt boundary of RhAl (CsCl type), in which the moving element changes", "Diffusion of Mo in place of Rh, with one Rh vacancy, along grain boundaries of RhAl (CsCl type), in which the boundary changes"], "method": "Plane-wave PAW r²SCAN, at a cutoff of 450 eV, with no spin–orbit coupling, zero-point energy, tunnelling or entropy. The periodic cell has 112 sites and one defect, 8.4 Å from its images. Its size is fixed, as are the atoms at its second boundary, 12.4 Å away. The perfect crystal's cell has 128 sites, and meshes that are about as dense. The perfect crystal's lowest form was also relaxed in r²SCAN in a cell of 432 sites. That changes its lowest energy by -0.22 eV in r²SCAN, and the segregation energies count from there. PBEsol and RPBE take r²SCAN's change. The perfect crystal's barriers are still the smaller cell's. A learned potential proposed the defect's forms and the hops between them, some of several atoms at once, within about 4.5 Å of the boundary. An optimiser of ours then relaxed on r²SCAN's forces the forms that might be lowest, and the forms and saddles of the lowest routes, aiming at 0.03 eV/Å, on 6 k-points and with a Gaussian smearing of 0.25 eV. Those runs had no spin. It passed by those of the host's hops that the potential, corrected by the case's DFT results, put about 0.3 eV or more under their route's top. Hops in which atoms pass from site to site in a ring round the cell, or that take an antisite about half its width from the rest of the defect, were left out. Each relaxed hop was traced from end to end, in steps that move no atom by more than about 1 Å, so a short one may have no points but its ends and its top. No frequencies were calculated. Each energy is a single point on 39 k-points, with a search for lower electronic states, extrapolated from a smearing of 0.15 eV. There the program solves a few k-points and interpolates to the rest, and the search's trials take a coarser mesh. The other methods are such single points on r²SCAN's deciding structures, on 39 k-points, scaled to their own volume of RhAl: PBEsol (360 eV, lengths × 0.9977) and RPBE (360 eV, lengths × 1.0142). Lengths, charges and moments are r²SCAN's. A route is a chain of hops that carries Mo on without end, at least partly along the named direction, and its migration barrier is its highest point over that defect's lowest form. A guest and its vacancy or extra atom travel together, within about half the cell's width, so routes on which they part are left out. Of the host's atoms only Rh was sent from site to site, so forms and routes with antisites weren't sought, though any that turned up count. They could raise or lower the barrier. Each migration barrier counts from the lowest state in its own cell, so where the boundary binds the mover it can have a higher one than the crystal and still carry more.", "known_errors": "In random cases without a gap, a second search, twice as hard and on another potential, changed the easiest direction's value by 0.03 eV on average (2% of the mean value), and by over 0.1 eV in 4 of 32, and the other direction's by 0.02 eV on average (1% of the mean value), and by over 0.1 eV in 3 of 32. In tests, mostly of metals' grain boundaries, a new search in a cell of about twice the area changed the easiest direction's value by 0.15 eV on average (8% of the mean value), and by over 0.1 eV in 7 of 12, and the other direction's by 0.13 eV on average (6% of the mean value), and by over 0.1 eV in 3 of 11. One ordered boundary or interface at 0 K isn't a real one, which is more disordered and has many routes. ", "lab_check": "Too few measurements could be compared to pass or fail our migration barriers in conducting compounds. The mean error of r²SCAN was 1.56 eV for 3 loosely measured activation energies of guests in films of TiN (205% of their size, with all of ours too high). Such measurements disagree widely, and a film may have open gaps between its grains.", "clean_boundary": {"method": "r²SCAN", "crystal": "CsCl type", "sigma": 3, "disorientation_deg": 60.0, "energy_J_m2": 1.667, "excess_volume_A": 0.4, "work_of_separation_J_m2": 3.26, "roomiest_hole_radius_A": 2.08, "roomiest_hole_radius_in_the_bulk_A": 1.67, "repeat_in_coincidence_cells": 1, "found_by": "A search of 989 trials on interatomic potentials, ranked by the learned PET-MAD, varied the grains' slide, the boundary's number of atoms and its repeat, at the crystal's composition. r²SCAN relaxed the lowest candidates, and this is the lowest of those that ended soundly, or the simplest that ties with it."}, "doubts": ["Some of these results are doubtful; see the notes after them."], "in_the_perfect_crystal": [{"defect": "Mo in place of Rh, with one Rh vacancy", "searched": {"PET-MAD": {"starts": 20, "forms": 4, "paths": 9}, "r²SCAN": {"forms": 3, "paths": 2}}, "forms": [{"form": "A", "Mo": {"neighbours_A": {"Al": [2.57, 2.57, 2.57, 2.57, 2.58, 2.58, 2.58, 2.58], "Rh": [3.01, 3.02, 3.03, 3.03, 3.05, 3.05]}, "next_atom_beyond_those_A": 4.21, "Voronoi_volume_A3": 13.4, "from_the_nearest_Rh_site_A": 0.03, "Bader_charge_e": -2.08}, "emptiest_Rh_site_before_it_was_emptied": {"neighbours_A": {"Al": [2.58, 2.58, 2.58, 2.58, 2.58, 2.58, 2.58, 2.58], "Rh": [2.98, 2.98, 2.98, 2.98, 2.98, 2.98]}, "next_atom_beyond_those_A": 4.21, "Voronoi_volume_A3": 13.2}, "nearest_atom_to_that_site_now_A": 2.47, "Mo_to_that_A": 4.18, "over_the_lowest_form_eV": {"r²SCAN": 0.0}}, {"form": "B", "Mo": {"neighbours_A": {"Al": [2.57, 2.57, 2.57, 2.57, 2.57, 2.57, 2.58, 2.64], "Rh": [3.02, 3.02, 3.03, 3.05, 3.05, 3.05]}, "next_atom_beyond_those_A": 4.21, "Voronoi_volume_A3": 13.4, "from_the_nearest_Rh_site_A": 0.02, "Bader_charge_e": -2.13}, "emptiest_Rh_site_before_it_was_emptied": {"neighbours_A": {"Al": [2.58, 2.58, 2.58, 2.58, 2.58, 2.58, 2.58, 2.58], "Rh": [2.98, 2.98, 2.98, 2.98, 2.98, 2.98]}, "next_atom_beyond_those_A": 4.21, "Voronoi_volume_A3": 13.2}, "nearest_atom_to_that_site_now_A": 2.47, "Mo_to_that_A": 5.14, "over_the_lowest_form_eV": {"r²SCAN": 0.07}}, {"form": "C", "Mo": {"neighbours_A": {"Al": [2.55, 2.55, 2.55, 2.55, 2.56, 2.57, 2.57, 2.57], "Rh": [3.0, 3.02, 3.02, 3.02, 3.02]}, "next_atom_beyond_those_A": 4.21, "Voronoi_volume_A3": 13.3, "from_the_nearest_Rh_site_A": 0.02, "Bader_charge_e": -2.68}, "emptiest_Rh_site_before_it_was_emptied": {"neighbours_A": {"Al": [2.58, 2.58, 2.58, 2.58, 2.58, 2.58, 2.58, 2.58], "Rh": [2.98, 2.98, 2.98, 2.98, 2.98, 2.98]}, "next_atom_beyond_those_A": 4.21, "Voronoi_volume_A3": 13.2}, "nearest_atom_to_that_site_now_A": 2.47, "Mo_to_that_A": 3.0, "over_the_lowest_form_eV": {"r²SCAN": 0.55}}], "main_hops": [{"hop": 1, "between_forms": ["A", "C"], "atoms_that_move_A": [["Rh", 3.04]], "Rh_at_the_top": {"neighbours_A": {"Al": [2.32, 2.32, 2.34, 2.34]}, "next_atom_beyond_those_A": 3.28, "Voronoi_volume_A3": 17.0, "Bader_charge_e": -1.73}, "top_over_its_two_ends_eV": {"r²SCAN": [3.53, 2.98]}, "top_over_the_lowest_form_eV": {"r²SCAN": 3.53}}, {"hop": 2, "between_forms": ["C", "C"], "atoms_that_move_A": [["Mo", 3.01]], "Mo_at_the_top": {"neighbours_A": {"Al": [2.41, 2.41, 2.41, 2.41]}, "next_atom_beyond_those_A": 3.32, "Voronoi_volume_A3": 17.4, "Bader_charge_e": -1.09}, "top_over_its_two_ends_eV": {"r²SCAN": [2.98, 2.98]}, "top_over_the_lowest_form_eV": {"r²SCAN": 3.53}}], "lowest_route_in_any_direction": {"hops_in_a_repeat": 5, "repeat_A": 2.98, "highest_hop": 2, "migration_barrier_eV": {"r²SCAN": 3.53, "PBEsol": 3.49, "RPBE": 3.25}}}], "at_the_boundary": [{"defect": "Mo in place of Rh, with one Rh vacancy", "searched": {"PET-MAD": {"starts": 47, "forms": 33, "paths": 60}, "r²SCAN": {"forms": 6, "paths": 2, "further_tops_looked_at": 2}}, "forms": [{"form": "A", "Mo": {"height_A": 0.04, "neighbours_A": {"Al": [2.7, 2.72, 2.72, 2.73, 2.74, 2.74, 2.75, 2.75], "Rh": [3.08, 3.08, 3.13, 3.13, 3.13, 3.15]}, "next_atom_beyond_those_A": 4.2, "Voronoi_volume_A3": 16.4, "from_the_nearest_Rh_site_A": 0.05}, "emptiest_Rh_site_before_it_was_emptied": {"height_A": 3.68, "neighbours_A": {"Al": [2.46, 2.54, 2.56, 2.56, 2.56, 2.62, 2.62, 2.62], "Rh": [2.96, 2.96, 2.96, 2.99, 2.99, 2.99]}, "next_atom_beyond_those_A": 4.18, "Voronoi_volume_A3": 13.0}, "nearest_atom_to_that_site_now_A": 2.28, "Mo_to_that_A": 4.36, "over_the_lowest_form_eV": {"r²SCAN": 0.0}}, {"form": "B", "Mo": {"height_A": 0.02, "neighbours_A": {"Al": [2.72, 2.72, 2.72, 2.72, 2.73, 2.8, 2.8, 2.81], "Rh": [3.11, 3.11, 3.11, 3.14, 3.15, 3.15]}, "next_atom_beyond_those_A": 4.21, "Voronoi_volume_A3": 16.8, "from_the_nearest_Rh_site_A": 0.02}, "emptiest_Rh_site_before_it_was_emptied": {"height_A": 1.93, "neighbours_A": {"Al": [2.53, 2.53, 2.53, 2.55, 2.55, 2.55, 2.55], "Rh": [2.99, 2.99, 2.99, 3.11, 3.11, 3.11]}, "next_atom_beyond_those_A": 3.87, "Voronoi_volume_A3": 14.4}, "nearest_atom_to_that_site_now_A": 2.43, "Mo_to_that_A": 5.22, "over_the_lowest_form_eV": {"r²SCAN": 0.03}}, {"form": "C", "Mo": {"height_A": 0.01, "neighbours_A": {"Al": [2.67, 2.71, 2.71, 2.71, 2.71, 2.72, 2.73, 2.74], "Rh": [3.1, 3.11, 3.12, 3.12, 3.13]}, "next_atom_beyond_those_A": 4.14, "Voronoi_volume_A3": 16.6, "from_the_nearest_Rh_site_A": 0.04}, "emptiest_Rh_site_before_it_was_emptied": {"height_A": 1.93, "neighbours_A": {"Al": [2.53, 2.53, 2.53, 2.55, 2.55, 2.55, 2.55], "Rh": [2.99, 2.99, 2.99, 3.11, 3.11, 3.11]}, "next_atom_beyond_those_A": 3.87, "Voronoi_volume_A3": 14.4}, "nearest_atom_to_that_site_now_A": 2.39, "Mo_to_that_A": 3.15, "over_the_lowest_form_eV": {"r²SCAN": 0.06}}, {"form": "D", "Mo": {"height_A": 1.62, "neighbours_A": {"Al": [2.57, 2.57, 2.58, 2.6, 2.65, 2.65, 2.79]}, "next_atom_beyond_those_A": 3.07, "Voronoi_volume_A3": 16.5, "from_the_nearest_Rh_site_A": 0.32}, "emptiest_Rh_site_before_it_was_emptied": {"height_A": 0.0, "neighbours_A": {"Al": [2.71, 2.71, 2.72, 2.72, 2.72, 2.72, 2.72, 2.72], "Rh": [3.11, 3.11, 3.11, 3.11, 3.11, 3.11]}, "next_atom_beyond_those_A": 4.21, "Voronoi_volume_A3": 16.2}, "nearest_atom_to_that_site_now_A": 2.68, "Mo_to_that_A": 2.87, "over_the_lowest_form_eV": {"r²SCAN": 1.34}}], "main_hops": [{"hop": 1, "between_forms": ["D", "C"], "atoms_that_move_A": [["Mo", 2.91]], "Mo_at_the_top": {"height_A": 0.59, "neighbours_A": {"Al": [2.5, 2.5, 2.64, 2.75, 2.76], "Rh": [2.76]}, "next_atom_beyond_those_A": 3.22, "Voronoi_volume_A3": 19.4, "moment_muB": 1.78}, "top_over_its_two_ends_eV": {"r²SCAN": [1.26, 2.54]}, "top_over_the_lowest_form_eV": {"r²SCAN": 2.6}}], "lowest_route_along_[1-10]": {"hops_in_a_repeat": 8, "repeat_A": {"[1-10]": 2.11, "[11-2]": 3.65}, "highest_hop": 1, "migration_barrier_eV": {"r²SCAN": 2.6, "PBEsol": 2.69, "RPBE": 2.43}}, "lowest_route_along_[11-2]": {"hops_in_a_repeat": 8, "repeat_A": {"[1-10]": 2.11, "[11-2]": 3.65}, "highest_hop": 1, "migration_barrier_eV": {"r²SCAN": 2.6, "PBEsol": 2.69, "RPBE": 2.43}}}], "result": {"in the perfect crystal": {"migration_barrier_eV": {"r²SCAN": 3.53, "PBEsol": 3.49, "RPBE": 3.25}}, "along [1-10]": {"migration_barrier_eV": {"r²SCAN": 2.6, "PBEsol": 2.69, "RPBE": 2.43}}, "along [11-2]": {"migration_barrier_eV": {"r²SCAN": 2.6, "PBEsol": 2.69, "RPBE": 2.43}}, "segregation_energy_eV_negative_if_bound": {"r²SCAN": -0.42, "PBEsol": -0.42, "RPBE": -0.3}, "easiest_top_over_the_lowest_state_in_the_perfect_crystal_eV": {"r²SCAN": 2.18, "PBEsol": 2.27, "RPBE": 2.13}, "easiest_direction_less_the_perfect_crystal_eV": {"r²SCAN": -0.93, "PBEsol": -0.8, "RPBE": -0.82}, "agreement": "The methods agree on the sign. In r²SCAN, PBEsol and RPBE the migration barrier is lower along the boundary. They span 0.13 eV, or 14% of the largest.", "with_the_segregation_energy_counted": {"about": "That difference plus the segregation energy is the change in the activation energy of the flux that this defect carries, while it's dilute and in equilibrium with the perfect crystal. A strongly bound one soon fills its sites, and then gains less. Another defect may carry more.", "easiest_direction_less_the_perfect_crystal_eV": {"r²SCAN": -1.35, "PBEsol": -1.22, "RPBE": -1.12}, "agreement": "The methods agree on the sign. In r²SCAN, PBEsol and RPBE that flux has a lower activation energy along the boundary. They span 0.23 eV, or 17% of the largest."}, "log10_rates": {"about": "The common logarithm of (kT/h) exp(−E/kT), per second, with that migration barrier as E. The prefactor is assumed, and entropies and correlation are left out, so it may be off by a few powers of ten. It's for a defect that is already there.", "at_100_C": {"easiest direction": {"r²SCAN": -22.2, "PBEsol": -23.4, "RPBE": -19.9, "spread": 3.5}, "perfect crystal": {"r²SCAN": -34.8, "PBEsol": -34.2, "RPBE": -31.0, "spread": 3.8}}, "at_400_C": {"easiest direction": {"r²SCAN": -6.3, "PBEsol": -7.0, "RPBE": -5.0, "spread": 2.0}, "perfect crystal": {"r²SCAN": -13.3, "PBEsol": -13.0, "RPBE": -11.2, "spread": 2.1}}}}, "structures": {"of": "Mo in place of Rh, with one Rh vacancy, at the boundary, relaxed in r²SCAN", "cell_A": [[8.4246, 0.0, 0.0], [4.2123, 7.2959, 0.0], [0.0, 0.0, 24.8671]], "boundary_at_z_A": 12.43, "symbols": "Al Al Al Al Al Al Al Al Rh Rh Rh Rh Rh Rh Rh Rh Rh Rh Rh Rh Al Al Al Al Al Al Al Al Al Al Al Al Al Al Al Al Al Al Al Al Al Al Al Al Al Al Al Al Al Al Al Al Al Al Al Al Al Al Al Al Al Al Al Al Al Al Al Al Rh Rh Rh Rh Rh Rh Rh Rh Rh Rh Rh Rh Rh Rh Rh Rh Rh Rh Rh Rh Rh Rh Rh Rh Rh Rh Rh Rh Rh Rh Rh Rh Rh Rh Rh Rh Rh Rh Rh Rh Rh Rh Mo", "lowest_form_A": [[0.0, 0.0, 1.22], [0.0, 0.0, 23.64], [2.11, 3.65, 1.22], [2.11, 3.65, 23.64], [4.21, 0.0, 1.22], [4.21, 0.0, 23.64], [6.32, 3.65, 1.22], [6.32, 3.65, 23.64], [2.11, 1.22, 0.0], [4.21, 2.43, 1.93], [4.21, 2.43, 22.93], [4.21, 4.86, 0.0], [6.32, 6.08, 1.93], [6.32, 6.08, 22.93], [6.32, 1.22, 0.0], [8.43, 2.43, 1.93], [8.43, 2.43, 22.93], [8.43, 4.86, 0.0], [10.53, 6.08, 1.93], [10.53, 6.08, 22.93], [2.11, 1.22, 2.73], [4.21, 2.43, 4.49], [0.01, -0.01, 6.22], [2.11, 1.3, 8.0], [4.18, 2.44, 9.66], [-0.01, 0.0, 11.2], [0.0, -0.0, 13.64], [4.2, 2.44, 15.13], [2.1, 1.22, 16.9], [-0.0, 0.0, 18.64], [4.21, 2.43, 20.38], [2.11, 1.22, 22.15], [4.21, 4.86, 2.73], [6.32, 6.08, 4.51], [2.11, 3.64, 6.35], [4.14, 4.82, 8.0], [6.32, 6.07, 9.71], [2.11, 3.64, 11.04], [2.08, 3.66, 13.54], [6.31, 6.08, 15.13], [4.2, 4.86, 16.9], [2.1, 3.65, 18.63], [6.32, 6.08, 20.38], [4.21, 4.86, 22.15], [6.32, 1.22, 2.71], [8.43, 2.43, 4.49], [4.21, -0.01, 6.22], [6.33, 1.21, 7.93], [8.46, 2.44, 9.68], [4.24, -0.01, 11.2], [4.2, -0.01, 13.63], [8.42, 2.43, 15.12], [6.32, 1.21, 16.9], [4.21, 0.0, 18.64], [8.42, 2.43, 20.38], [6.32, 1.22, 22.15], [8.43, 4.86, 2.73], [10.53, 6.08, 4.49], [6.32, 3.65, 6.22], [8.51, 4.81, 8.01], [10.54, 6.04, 9.68], [6.33, 3.63, 11.2], [6.32, 3.66, 13.63], [10.53, 6.08, 15.12], [8.42, 4.86, 16.89], [6.32, 3.65, 18.64], [10.53, 6.08, 20.38], [8.42, 4.86, 22.15], [0.01, -0.01, 3.67], [2.11, 1.23, 5.38], [4.24, 2.42, 7.07], [0.01, -0.01, 8.74], [2.1, 1.18, 10.52], [2.09, 1.22, 14.37], [-0.01, 0.0, 16.11], [4.21, 2.43, 17.78], [2.1, 1.22, 19.5], [-0.0, 0.0, 21.19], [2.11, 3.65, 3.69], [4.2, 4.85, 5.38], [6.32, 6.07, 7.08], [4.23, 4.88, 10.52], [6.31, 6.09, 12.47], [4.2, 4.87, 14.37], [2.1, 3.65, 16.08], [6.32, 6.08, 17.78], [4.21, 4.86, 19.5], [2.1, 3.65, 21.18], [4.2, -0.01, 3.67], [6.32, 1.22, 5.31], [8.41, 2.42, 7.06], [4.21, -0.02, 8.74], [6.33, 1.21, 10.46], [8.42, 2.41, 12.42], [6.32, 1.21, 14.37], [4.21, -0.0, 16.1], [8.42, 2.43, 17.79], [6.32, 1.22, 19.5], [4.21, 0.0, 21.19], [6.32, 3.66, 3.67], [8.44, 4.86, 5.38], [10.53, 6.1, 7.06], [6.33, 3.65, 8.74], [8.42, 4.86, 10.54], [10.55, 6.1, 12.42], [8.42, 4.86, 14.35], [6.32, 3.65, 16.1], [10.53, 6.08, 17.79], [8.42, 4.86, 19.5], [6.32, 3.65, 21.19], [4.19, 2.44, 12.39]], "top_of_the_easiest_route_A": [[0.0, 0.0, 1.22], [0.0, 0.0, 23.64], [2.11, 3.65, 1.22], [2.11, 3.65, 23.64], [4.21, 0.0, 1.22], [4.21, 0.0, 23.64], [6.32, 3.65, 1.22], [6.32, 3.65, 23.64], [2.11, 1.22, 0.0], [4.21, 2.43, 1.93], [4.21, 2.43, 22.93], [4.21, 4.86, 0.0], [6.32, 6.08, 1.93], [6.32, 6.08, 22.93], [6.32, 1.22, 0.0], [8.43, 2.43, 1.93], [8.43, 2.43, 22.93], [8.43, 4.86, 0.0], [10.53, 6.08, 1.93], [10.53, 6.08, 22.93], [2.11, 1.22, 2.71], [4.21, 2.43, 4.47], [0.0, -0.0, 6.21], [2.1, 1.21, 8.01], [4.25, 2.45, 9.62], [0.21, 0.12, 11.21], [-0.04, -0.03, 13.66], [4.19, 2.42, 15.11], [2.1, 1.21, 16.94], [-0.0, -0.0, 18.66], [4.21, 2.43, 20.39], [2.11, 1.22, 22.16], [4.21, 4.86, 2.71], [6.32, 6.08, 4.48], [2.1, 3.64, 6.22], [4.22, 4.86, 7.95], [6.3, 6.17, 9.74], [1.95, 3.91, 11.2], [2.1, 3.63, 13.63], [6.3, 6.07, 15.17], [4.21, 4.86, 16.92], [2.11, 3.64, 18.65], [6.32, 6.08, 20.39], [4.21, 4.86, 22.16], [6.32, 1.22, 2.71], [8.43, 2.43, 4.48], [4.21, -0.0, 6.22], [6.32, 1.22, 7.95], [8.49, 2.37, 9.74], [4.36, -0.27, 11.2], [4.19, -0.01, 13.63], [8.41, 2.42, 15.17], [6.32, 1.21, 16.92], [4.21, -0.0, 18.65], [8.42, 2.43, 20.39], [6.32, 1.22, 22.16], [8.42, 4.86, 2.7], [10.53, 6.08, 4.47], [6.32, 3.64, 6.21], [8.43, 4.86, 7.89], [10.57, 6.1, 9.65], [6.33, 3.65, 11.19], [6.36, 3.67, 13.68], [10.54, 6.08, 15.16], [8.43, 4.86, 16.92], [6.32, 3.64, 18.66], [10.53, 6.08, 20.39], [8.43, 4.86, 22.16], [0.0, -0.0, 3.67], [2.1, 1.22, 5.36], [4.2, 2.42, 7.05], [-0.01, -0.01, 8.75], [2.05, 1.18, 14.37], [0.01, -0.0, 16.14], [4.21, 2.43, 17.8], [2.1, 1.21, 19.52], [0.0, -0.0, 21.19], [2.1, 3.65, 3.67], [4.22, 4.86, 5.35], [6.32, 6.09, 7.08], [2.12, 3.63, 8.76], [4.2, 4.86, 10.5], [6.3, 6.02, 12.46], [4.22, 4.83, 14.4], [2.11, 3.62, 16.11], [6.33, 6.07, 17.81], [4.21, 4.86, 19.51], [2.11, 3.65, 21.19], [4.21, -0.0, 3.67], [6.32, 1.22, 5.35], [8.43, 2.42, 7.08], [4.21, 0.01, 8.76], [6.31, 1.2, 10.5], [8.36, 2.44, 12.46], [6.3, 1.23, 14.4], [4.2, 0.01, 16.11], [8.42, 2.44, 17.81], [6.32, 1.21, 19.51], [4.21, 0.0, 21.19], [6.32, 3.65, 3.67], [8.42, 4.86, 5.34], [10.53, 6.08, 7.03], [6.31, 3.64, 8.73], [8.36, 4.82, 10.35], [10.59, 6.11, 12.46], [8.44, 4.87, 14.4], [6.31, 3.64, 16.13], [10.52, 6.07, 17.8], [8.43, 4.86, 19.52], [6.32, 3.65, 21.19], [3.02, 1.74, 11.85]]}, "notes_on_the_results": {"doubts": ["For Mo in place of Rh, with one Rh vacancy, at the boundary: the final single point at its highest point along [1-10] is magnetic, which lowers it by 0.15 eV in r²SCAN, and it wasn't relaxed in that state.", "For Mo in place of Rh, with one Rh vacancy, at the boundary: the final single point at its highest point along [11-2] is magnetic, which lowers it by 0.15 eV in r²SCAN, and it wasn't relaxed in that state."]}, "run_times": ["search for forms and paths on the learned potential PET-MAD (111 atoms): 683 s on 16 vCPUs (AMD EPYC).", "force constants on the learned potential PET-MAD, from which DFT's optimiser starts, 5 runs (111 atoms): 42 to 62 s each on 8 vCPUs (AMD EPYC, Intel Xeon).", "r²SCAN relaxations of forms, paths and saddles in the DFT code, 6 runs (111 atoms): 11 to 51 s each on one H100.", "search for forms and paths on the learned potential PET-MAD, 10 runs (111 to 127 atoms): 2 to 477 s each on 8 vCPUs (AMD EPYC, Intel Xeon).", "r²SCAN single point, with a search for lower electronic states, in the DFT code, 5 runs (111 to 112 atoms): 736 to 1,055 s each on 8 vCPUs (AMD EPYC 9755, Intel Xeon).", "r²SCAN single point, with a search for lower electronic states, in the DFT code, in which at least one calculation stopped for want of memory (111 atoms): 1,139 s on 8 vCPUs (AMD EPYC 9755).", "r²SCAN single point, with a search for lower electronic states, in the DFT code, 9 runs (111 to 432 atoms): 30 to 142 s each on one H100.", "PBEsol stresses of the perfect crystal, for its lattice, in the DFT code (2 atoms): 10 s on 16 vCPUs (AMD EPYC).", "PBEsol single point, with a search for lower electronic states, in the DFT code, 4 runs (111 to 112 atoms): 338 to 988 s each on 8 vCPUs (AMD EPYC 9755, Intel Xeon).", "RPBE stresses of the perfect crystal, for its lattice, in the DFT code (2 atoms): 8 s on 16 vCPUs (AMD EPYC).", "RPBE single point, with a search for lower electronic states, in the DFT code, 4 runs (111 to 112 atoms): 334 to 781 s each on 8 vCPUs (AMD EPYC, AMD EPYC 9755).", "r²SCAN relaxations of forms, paths and saddles in the DFT code, 5 runs (127 atoms): 226 to 1,039 s each on 8 vCPUs (AMD EPYC 9755).", "PBEsol single point, with a search for lower electronic states, in the DFT code, 3 runs (127 atoms): 18 to 21 s each on one H100.", "RPBE single point, with a search for lower electronic states, in the DFT code, 3 runs (127 atoms): 19 to 20 s each on one H100.", "r²SCAN single point, with a search for lower electronic states, in the DFT code (128 atoms): 207 s on 16 vCPUs (AMD EPYC).", "PBEsol single point, with a search for lower electronic states, in the DFT code (128 atoms): 87 s on 16 vCPUs (AMD EPYC).", "RPBE single point, with a search for lower electronic states, in the DFT code (128 atoms): 80 s on 16 vCPUs (AMD EPYC).", "r²SCAN relaxation (127 atoms): 169 s on 8 vCPUs (AMD EPYC 9755).", "r²SCAN relaxation (431 atoms): 15 s on one H100."]}